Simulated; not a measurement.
{"formula": "Co5NiPt4", "space_group": "Pmmm", "property": "magnetic moments under pressure", "method": {"name": "r²SCAN, from cells of slightly less and more volume with the shape and atoms relaxed, at 0 K", "program": "dft", "known_error": "In our tests of r²SCAN on three strongly magnetic metals, the net moment's fall with pressure was within 12% of the measured one in two of them, but three times too small in YFe₂, and in 29 crystals whose d ln m/d ln V was 1 or more, another meta-GGA found no magnetic order in half, and typically differed by a factor of two in the rest."}, "notes": ["The values leave out spin–orbit coupling.", "The remaining notes are on the crystal's structure and ground state.", "r²SCAN puts the magnetic metals Cr, Fe and Co too low in energy beside many of their compounds, so one that has been made can seem unstable, most of all where that element is among its competing phases.", "r²SCAN can give a metal moments that are too large, or that the real one lacks, and can choose the wrong order."], "structure": {"cell": {"a": 2.652, "b": 3.683, "c": 13.17}, "sites": [["Co", "1a", 0, 0, 0], ["Co", "2q", 0, 0, 0.2039], ["Co", "2q", 0, 0, 0.4111], ["Ni", "1h", 0.5, 0.5, 0.5], ["Pt", "2t", 0.5, 0.5, 0.1028], ["Pt", "2t", 0.5, 0.5, 0.3085]], "relaxed_in": "r²SCAN", "starting_structure": "a calculated one from the Alexandria database"}, "values": {"log_moment_slope_with_log_volume": 0.41, "hydrostatic_bulk_modulus_GPa": 225}, "ground_state": {"method": "r²SCAN", "program": "dft", "energy_above_hull_meV_per_atom": 29, "magnetic_order": "ferromagnetic"}, "notes_on_the_results": {"notes": ["With 2% less and more volume (steps of 0.02 in ln V), and the shape and atoms relaxed, in the same magnetic order, the pressure changes by +4.73 and −4.27 GPa, which is a bulk modulus of 225 GPa. Each 1% of volume changes a by 0.31%, b by 0.37% and c by 0.32%.", "The integral of the spin density's size, which is 1.42 μB per atom, changes by −0.85% when squeezed and by +0.78% when stretched, so d ln m/d ln V is 0.41. The net moment changes by −0.088 and +0.081 μB per formula unit."]}, "run_times": {"this_property": ["r²SCAN relaxation in a fixed cell, 8 runs (10 atoms, 720 k-points, spin-polarised): from 34 s (1 step) to 94 s (4 steps) on 16 vCPUs (Intel Xeon), summing to 8.0 min."]}}